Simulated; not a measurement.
{"material": "amorphous Si₁O₀.₈N₀.₈ on monolayer WS₂", "family": "amorphous insulators on monolayer channels", "design": {"channel": "WS2", "host": "Si", "guest": null, "share": 0.5, "nitrogen": 0.5}, "what": "one periodic stack of amorphous Si₁O₀.₈N₀.₈ and monolayer WS₂, with two interfaces", "formula": "W12H8N44O44S24Si53", "method": "A stack is periodic, with one perfect trigonal prismatic sheet of 12 formula units between the two faces of a film of the insulator. The film was melted and quenched alone by the learned potential PET-MAD, with every mass set to 25 u, and four hydrogens on each face, which extra anions balance (two H₂O in an oxide). Restraints kept it within 21 Å, the anions apart, and each hydrogen on an anion near its face. That potential, with D3's dispersion, laid the sheet on the film and set the stack's height. Then r²SCAN+rVV10 relaxed its atoms for up to about eight steps at Γ, and r²SCAN at one other k-point lined up the sheet and the film's middle by the potentials at their atoms. The insulator's edges are medians over 5 cells of the glass alone, which PET-MAD quenched and r²SCAN relaxed. They are from PBE0 with 1/ε∞ of exact exchange, in one snapshot of PET-MAD's zero-point and 300 K vibrations. The sheet is cut from the 2H crystal, as r²SCAN+rVV10 relaxes that. Its edges are the free sheet's in HSE06, each moved as spin–orbit coupling moves r²SCAN's. The code is our DFT code, but for the crystal, the spin–orbit shifts and the glass's ε∞, which are VASP's.", "check_against_measurements": {"summary": "This method failed its check, against 20 barriers for holes by photoemission on MoS₂ and WS₂ of one or more layers. A change of insulator was 1.31 eV off (root mean square), where 0.5 was allowed and predicting no change gives 1.28. The values were 1.0 eV off, and the worst, one each of TiO₂ and ZnO, 2.5 eV. Three changes of channel on silica were 0.95 eV off, against 0.57. Six conduction edges by internal photoemission were from 0.4 eV too low to 1.4 eV too high. These figures are from before hydrogen was tethered to the anions in the melt. The channel's gap, which the barrier for electrons subtracts, is unchecked, as are the density, the permittivity and the bonds.", "properties": {}}, "caveats": ["The barriers rest on the dipoles of the film's faces, which the potential and the assumed amount of hydrogen set, and the standard errors leave that out. The potential feels no long-range field, and nothing keeps a film unpolarised. So a stack's barriers are for the film's middle, between faces whose own can differ by 2 eV. An insulator that is grown on a sheet may meet it quite differently, and its screening of the sheet's gap isn't included.", "A stack has a gap if r²SCAN gives it over 0.3 eV at its one k-point. The others are averaged in, and the mean is unsound if they are the majority.", "By our own rule, a cell is partly crystallised if its cations' strongest Bragg peak is over half a perfect crystal's. Glassy ones have 0.15 to 0.4 of it, and some lie between.", "The hybrid's gaps of these glasses can miss those of real films by about 2 eV either way. Silica's is 9.9 eV against a measured 8.9 (Afanas'ev and Stesmans, 2000).", "The quick quench leaves defects in some films, such as molecules of water, or silicon with under four anions."], "against_photoemission": "This very pair wasn't compared. In the check's SiO₂ on monolayer WS₂, the barrier for holes is 0.97 eV above one group's measured value. In the check's SiO₂ on multilayer WS₂, the insulator's conduction edge over the channel's valence edge is 0.59 eV above one group's measured value, and the barrier for holes is 0.85 eV above one group's measured value. Nitrogen moves the valence edge, and this design may miss by another amount.", "this_stack": {"electron_barrier_ev": 1.89, "hole_barrier_ev": 2.447, "r2scan_gap_at_one_k_point_ev": 1.809}, "mean_of_all_stacks": {"electron_barrier_ev": 2.392, "hole_barrier_ev": 1.946, "percent_with_a_gap": 81.25}, "partly_crystallised": false, "strongest_bragg_peak_of_the_cations": 0.232, "closest_pair_across_without_hydrogen": {"atoms": "S–Si", "angstrom": 2.32}, "hydrogens_on_no_anion": 0, "oxygens_with_two_or_more_hydrogens": 0, "silicons_with_under_four_anions": 4, "quench_ps": 13.8, "structure_from_learned_potential": {"lattice_angstrom": [[10.97, 0.0, 0.0], [-5.485, 9.5, 0.0], [0.0, 0.0, 27.095]], "sites_fractional": [["W", 0.1122, 0.6476, 0.0613], ["S", 0.7793, 0.3141, 0.0035], ["S", 0.7799, 0.3155, 0.119], ["W", 0.2791, 0.9816, 0.0612], ["S", 0.9458, 0.6474, 0.0033], ["S", 0.9457, 0.6487, 0.1187], ["W", 0.1125, 0.1476, 0.0611], ["S", 0.7766, 0.8131, 0.0048], ["S", 0.7789, 0.8142, 0.118], ["W", 0.2787, 0.4814, 0.0613], ["S", 0.9464, 0.1483, 0.0037], ["S", 0.9464, 0.1482, 0.1191], ["W", 0.4455, 0.8148, 0.0619], ["S", 0.1125, 0.4813, 0.0035], ["S", 0.1122, 0.4812, 0.119], ["W", 0.4463, 0.3144, 0.0607], ["S", 0.1129, 0.9815, 0.0032], ["S", 0.1118, 0.9807, 0.1187], ["W", 0.6094, 0.6456, 0.061], ["S", 0.2795, 0.3152, 0.0031], ["S", 0.2803, 0.3144, 0.118], ["W", 0.7789, 0.9828, 0.0612], ["S", 0.4434, 0.6481, 0.0042], ["S", 0.4449, 0.6478, 0.1189], ["W", 0.6128, 0.148, 0.0615], ["S", 0.2793, 0.8144, 0.0038], ["S", 0.2783, 0.8152, 0.1191], ["W", 0.7793, 0.4814, 0.0611], ["S", 0.4464, 0.1474, 0.0034], ["S", 0.4458, 0.1484, 0.1188], ["W", 0.9472, 0.8143, 0.0607], ["S", 0.6125, 0.4812, 0.0031], ["S", 0.6122, 0.4805, 0.1184], ["W", 0.9461, 0.3145, 0.0613], ["S", 0.6112, 0.9809, 0.0042], ["S", 0.6135, 0.9822, 0.1195], ["N", 0.0113, 0.1485, 0.4948], ["N", 0.364, 0.3001, 0.7068], ["N", 0.3774, 0.5886, 0.2996], ["O", 0.1802, 0.8457, 0.6361], ["N", 0.5742, 0.658, 0.9142], ["Si", 0.0125, 0.363, 0.3559], ["N", 0.6878, 0.8725, 0.2835], ["Si", 0.862, 0.916, 0.2914], ["N", 0.5332, 0.7156, 0.5578], ["O", 0.9928, 0.7815, 0.7062], ["Si", 0.4945, 0.6072, 0.5069], ["Si", 0.7067, 0.7683, 0.5733], ["Si", 0.5178, 0.7892, 0.4301], ["O", 0.8648, 0.886, 0.3517], ["O", 0.6725, 0.1241, 0.6344], ["O", 0.6813, 0.0231, 0.3633], ["N", 0.9488, 0.0244, 0.8311], ["Si", 0.3211, 0.9216, 0.3133], ["N", 0.0207, 0.0524, 0.2714], ["O", 0.3753, 0.4542, 0.5274], ["O", 0.4244, 0.6441, 0.4616], ["N", 0.8199, 0.1965, 0.5477], ["N", 0.3625, 0.8535, 0.5629], ["Si", 0.6459, 0.3511, 0.4311], ["O", 0.9033, 0.773, 0.795], ["O", 0.2065, 0.8745, 0.4815], ["N", 0.4906, 0.3293, 0.4523], ["O", 0.0663, 0.5209, 0.3785], ["Si", 0.1321, 0.1356, 0.5317], ["O", 0.4095, 0.7008, 0.8465], ["N", 0.754, 0.9631, 0.9109], ["Si", 0.5809, 0.0747, 0.4607], ["Si", 0.8403, 0.8328, 0.8354], ["O", 0.8469, 0.4703, 0.7079], ["O", 0.9677, 0.2454, 0.4056], ["Si", 0.945, 0.8664, 0.7448], ["Si", 0.5831, 0.1953, 0.6489], ["O", 0.6717, 0.7589, 0.8228], ["Si", 0.3224, 0.7083, 0.2856], ["N", 0.2097, 0.7417, 0.3213], ["O", 0.2226, 0.3407, 0.4417], ["O", 0.014, 0.3933, 0.4847], ["O", 0.7696, 0.2666, 0.2469], ["O", 0.6879, 0.8474, 0.436], ["N", 0.4602, 0.4584, 0.6199], ["N", 0.2241, 0.0155, 0.7243], ["O", 0.866, 0.4541, 0.5534], ["Si", 0.8167, 0.367, 0.2948], ["N", 0.654, 0.3689, 0.6341], ["Si", 0.7734, 0.1672, 0.3938], ["N", 0.8325, 0.2939, 0.3486], ["Si", 0.113, 0.9076, 0.6741], ["Si", 0.8619, 0.3478, 0.512], ["Si", 0.529, 0.6514, 0.8552], ["O", 0.2329, 0.9525, 0.2692], ["O", 0.4424, 0.4909, 0.8292], ["O", 0.2067, 0.4307, 0.8727], ["Si", 0.3128, 0.4219, 0.5843], ["O", 0.9732, 0.5093, 0.2909], ["Si", 0.8837, 0.6018, 0.5718], ["Si", 0.052, 0.8499, 0.4972], ["Si", 0.063, 0.2902, 0.4577], ["Si", 0.862, 0.9469, 0.6625], ["Si", 0.7278, 0.8014, 0.9216], ["Si", 0.9669, 0.84, 0.3805], ["O", 0.7175, 0.4369, 0.299], ["N", 0.3427, 0.5185, 0.7023], ["N", 0.7319, 0.6144, 0.5774], ["Si", 0.4619, 0.4683, 0.6828], ["N", 0.5012, 0.7535, 0.3698], ["Si", 0.5964, 0.4488, 0.5931], ["Si", 0.7744, 0.8016, 0.4716], ["O", 0.2778, 0.1776, 0.5042], ["N", 0.9364, 0.8308, 0.4473], ["O", 0.9511, 0.6111, 0.6258], ["Si", 0.8327, 0.1997, 0.6113], ["Si", 0.8756, 0.0786, 0.8756], ["O", 0.0723, 0.9684, 0.538], ["N", 0.4766, 0.0974, 0.5025], ["Si", 0.3427, 0.899, 0.6251], ["Si", 0.4793, 0.5962, 0.3472], ["O", 0.6222, 0.5247, 0.7053], ["Si", 0.6572, 0.7017, 0.2669], ["O", 0.7593, 0.3705, 0.4729], ["O", 0.5317, 0.3312, 0.5504], ["N", 0.2677, 0.1927, 0.3091], ["O", 0.1224, 0.5663, 0.6845], ["N", 0.7522, 0.1113, 0.4594], ["Si", 0.3553, 0.5282, 0.2396], ["O", 0.8292, 0.773, 0.2575], ["Si", 0.5845, 0.8926, 0.3264], ["O", 0.6163, 0.1881, 0.4118], ["Si", 0.6866, 0.423, 0.6947], ["Si", 0.073, 0.1608, 0.6344], ["N", 0.9131, 0.245, 0.8781], ["Si", 0.3526, 0.3242, 0.4171], ["N", 0.0429, 0.9959, 0.6465], ["Si", 0.3743, 0.1528, 0.7022], ["O", 0.7372, 0.824, 0.6286], ["N", 0.4661, 0.898, 0.4574], ["Si", 0.1469, 0.0206, 0.2949], ["O", 0.2341, 0.2051, 0.8489], ["N", 0.1208, 0.0142, 0.7592], ["N", 0.1778, 0.2446, 0.5838], ["Si", 0.2844, 0.1271, 0.365], ["Si", 0.4435, 0.2334, 0.5051], ["O", 0.6499, 0.6374, 0.4867], ["N", 0.5335, 0.5969, 0.2243], ["Si", 0.9637, 0.5025, 0.6631], ["O", 0.5721, 0.244, 0.7111], ["Si", 0.3614, 0.9149, 0.5037], ["N", 0.3889, 0.7781, 0.6475], ["N", 0.2863, 0.6372, 0.2275], ["O", 0.9201, 0.3547, 0.6361], ["N", 0.8968, 0.0982, 0.6287], ["N", 0.2461, 0.3494, 0.2327], ["Si", 0.2332, 0.3416, 0.7225], ["Si", 0.0443, 0.6209, 0.3373], ["Si", 0.2782, 0.3698, 0.8343], ["Si", 0.7446, 0.557, 0.3397], ["O", 0.8563, 0.7913, 0.8921], ["N", 0.6325, 0.6144, 0.3231], ["O", 0.6973, 0.4703, 0.3914], ["Si", 0.2768, 0.6008, 0.6642], ["N", 0.7931, 0.8973, 0.526], ["N", 0.9255, 0.6777, 0.3531], ["O", 0.9803, 0.7103, 0.5302], ["N", 0.4108, 0.0742, 0.6491], ["O", 0.4232, 0.4631, 0.3835], ["Si", 0.1561, 0.247, 0.2841], ["Si", 0.1169, 0.1269, 0.8031], ["N", 0.0998, 0.3298, 0.317], ["N", 0.1742, 0.3015, 0.7805], ["Si", 0.8342, 0.0728, 0.51], ["N", 0.1264, 0.9657, 0.3593], ["N", 0.4515, 0.8911, 0.293], ["O", 0.3858, 0.0543, 0.3531], ["O", 0.1159, 0.2713, 0.68], ["N", 0.8369, 0.9152, 0.7217], ["Si", 0.3985, 0.7243, 0.5868], ["N", 0.2716, 0.5484, 0.6017], ["H", 0.2408, 0.653, 0.1979], ["H", 0.5671, 0.5731, 0.1929], ["H", 0.7921, 0.1925, 0.2458], ["H", 0.2816, 0.3026, 0.209], ["H", 0.2562, 0.5335, 0.8724], ["H", 0.4358, 0.7883, 0.8629], ["H", 0.8715, 0.2703, 0.907], ["H", 0.0077, 0.3268, 0.8676]]}, "structure_after_r2scan": {"lattice_angstrom": [[10.97, 0.0, 0.0], [-5.485, 9.5, 0.0], [0.0, 0.0, 27.095]], "sites_fractional": [["W", 0.057, 0.6227, 0.0586], ["S", 0.7244, 0.2893, 0.0005], ["S", 0.7229, 0.2903, 0.1164], ["W", 0.2239, 0.9566, 0.0584], ["S", 0.8917, 0.6226, 0.0], ["S", 0.8901, 0.6232, 0.1162], ["W", 0.0567, 0.1222, 0.0587], ["S", 0.7244, 0.7916, 0.0013], ["S", 0.7241, 0.7894, 0.1148], ["W", 0.2231, 0.4558, 0.0586], ["S", 0.892, 0.1259, 0.0014], ["S", 0.8904, 0.1231, 0.1172], ["W", 0.3907, 0.789, 0.0588], ["S", 0.0567, 0.4559, 0.0007], ["S", 0.0577, 0.4569, 0.117], ["W", 0.3904, 0.2892, 0.0576], ["S", 0.0588, 0.9577, 1.0], ["S", 0.057, 0.9553, 0.1166], ["W", 0.5546, 0.6207, 0.0573], ["S", 0.2224, 0.2888, 0.0002], ["S", 0.2241, 0.2887, 0.1158], ["W", 0.7239, 0.9593, 0.0585], ["S", 0.3874, 0.6214, 0.0003], ["S", 0.3909, 0.6214, 0.1162], ["W", 0.5568, 0.1226, 0.0585], ["S", 0.2243, 0.7893, 0.0007], ["S", 0.2238, 0.7898, 0.1165], ["W", 0.7239, 0.4568, 0.0579], ["S", 0.3906, 0.1222, 0.0002], ["S", 0.3902, 0.1234, 0.1162], ["W", 0.8933, 0.7902, 0.0578], ["S", 0.5567, 0.4556, 0.9994], ["S", 0.5566, 0.4555, 0.1154], ["W", 0.8909, 0.2903, 0.0592], ["S", 0.556, 0.956, 0.0006], ["S", 0.5571, 0.9566, 0.1169], ["N", 0.0282, 0.1549, 0.4956], ["N", 0.3764, 0.3036, 0.71], ["N", 0.4005, 0.6017, 0.3004], ["O", 0.1942, 0.8518, 0.6375], ["N", 0.5459, 0.6755, 0.9068], ["Si", 0.0317, 0.3712, 0.357], ["N", 0.7066, 0.8831, 0.2856], ["Si", 0.8798, 0.925, 0.2931], ["N", 0.5481, 0.7215, 0.5598], ["O", 0.0051, 0.7827, 0.7078], ["Si", 0.5103, 0.6141, 0.5089], ["Si", 0.7217, 0.7743, 0.5749], ["Si", 0.5353, 0.7965, 0.4318], ["O", 0.8819, 0.8931, 0.3534], ["O", 0.6859, 0.1305, 0.6354], ["O", 0.6958, 0.0306, 0.3655], ["N", 0.9522, 0.0231, 0.8309], ["Si", 0.3391, 0.9299, 0.3155], ["N", 0.0396, 0.0633, 0.2749], ["O", 0.3924, 0.4607, 0.5297], ["O", 0.441, 0.6513, 0.4635], ["N", 0.8365, 0.2032, 0.5492], ["N", 0.3792, 0.8605, 0.5643], ["Si", 0.6654, 0.3622, 0.4327], ["O", 0.9105, 0.7726, 0.7974], ["O", 0.2234, 0.8812, 0.4832], ["N", 0.5103, 0.3405, 0.4545], ["O", 0.0819, 0.5277, 0.3803], ["Si", 0.1487, 0.1419, 0.5326], ["O", 0.402, 0.6935, 0.825], ["N", 0.751, 0.9769, 0.9074], ["Si", 0.599, 0.0841, 0.4617], ["Si", 0.8382, 0.8315, 0.8345], ["O", 0.8608, 0.4727, 0.7101], ["O", 0.9867, 0.2535, 0.4066], ["Si", 0.9552, 0.8651, 0.7466], ["Si", 0.5965, 0.2012, 0.6502], ["O", 0.6728, 0.7593, 0.8174], ["Si", 0.3382, 0.7159, 0.2877], ["N", 0.2269, 0.7502, 0.3238], ["O", 0.241, 0.3491, 0.4432], ["O", 0.0324, 0.4007, 0.4867], ["O", 0.7907, 0.278, 0.2468], ["O", 0.7054, 0.8546, 0.4381], ["N", 0.4741, 0.4616, 0.6227], ["N", 0.2367, 0.0171, 0.7257], ["O", 0.8814, 0.4597, 0.5552], ["Si", 0.8352, 0.3751, 0.2956], ["N", 0.6697, 0.3755, 0.6362], ["Si", 0.7914, 0.1757, 0.3949], ["N", 0.8516, 0.2997, 0.3489], ["Si", 0.1254, 0.9109, 0.676], ["Si", 0.8796, 0.3551, 0.5135], ["Si", 0.5208, 0.6558, 0.8461], ["O", 0.2489, 0.9609, 0.2723], ["O", 0.4462, 0.4886, 0.8259], ["O", 0.2146, 0.4198, 0.8768], ["Si", 0.3282, 0.4267, 0.5865], ["O", 0.9911, 0.5182, 0.2924], ["Si", 0.8986, 0.6073, 0.5736], ["Si", 0.0685, 0.8559, 0.499], ["Si", 0.0809, 0.2981, 0.459], ["Si", 0.8732, 0.9499, 0.6645], ["Si", 0.7041, 0.8082, 0.9166], ["Si", 0.9839, 0.8474, 0.3824], ["O", 0.7348, 0.4435, 0.3003], ["N", 0.355, 0.5215, 0.7042], ["N", 0.7468, 0.6202, 0.5794], ["Si", 0.4753, 0.4723, 0.6857], ["N", 0.5195, 0.7616, 0.3715], ["Si", 0.6112, 0.4549, 0.5954], ["Si", 0.7913, 0.8085, 0.4738], ["O", 0.2947, 0.1852, 0.505], ["N", 0.9528, 0.8367, 0.4494], ["O", 0.9651, 0.6152, 0.6278], ["Si", 0.8469, 0.2051, 0.6128], ["Si", 0.8734, 0.0839, 0.8705], ["O", 0.0899, 0.9752, 0.5397], ["N", 0.493, 0.1051, 0.5034], ["Si", 0.3563, 0.9043, 0.6263], ["Si", 0.4992, 0.6058, 0.3484], ["O", 0.6359, 0.5276, 0.708], ["Si", 0.675, 0.7129, 0.2677], ["O", 0.78, 0.3824, 0.4741], ["O", 0.5461, 0.3353, 0.5531], ["N", 0.2867, 0.2018, 0.3123], ["O", 0.1362, 0.5707, 0.6867], ["N", 0.7706, 0.1211, 0.4606], ["Si", 0.3737, 0.5379, 0.2408], ["O", 0.8473, 0.7836, 0.2584], ["Si", 0.6015, 0.9009, 0.3281], ["O", 0.6356, 0.1997, 0.4135], ["Si", 0.7009, 0.4269, 0.697], ["Si", 0.0856, 0.1634, 0.6355], ["N", 0.91, 0.2496, 0.8656], ["Si", 0.3724, 0.3346, 0.4189], ["N", 0.0534, 0.9979, 0.6485], ["Si", 0.3853, 0.156, 0.7034], ["O", 0.7479, 0.8286, 0.6304], ["N", 0.4852, 0.9068, 0.459], ["Si", 0.1639, 0.0294, 0.2982], ["O", 0.2421, 0.202, 0.8483], ["N", 0.1302, 0.0136, 0.7606], ["N", 0.1931, 0.2485, 0.5854], ["Si", 0.3037, 0.1352, 0.3678], ["Si", 0.4605, 0.2415, 0.5067], ["O", 0.6666, 0.6448, 0.4891], ["N", 0.5518, 0.6126, 0.2242], ["Si", 0.9778, 0.5066, 0.665], ["O", 0.5855, 0.2482, 0.7127], ["Si", 0.3791, 0.9223, 0.5048], ["N", 0.4017, 0.7836, 0.6492], ["N", 0.2957, 0.64, 0.2303], ["O", 0.9361, 0.3598, 0.6378], ["N", 0.9095, 0.1022, 0.6306], ["N", 0.2733, 0.3576, 0.2345], ["Si", 0.2439, 0.3448, 0.7242], ["Si", 0.061, 0.6286, 0.339], ["Si", 0.2842, 0.3669, 0.8349], ["Si", 0.7624, 0.5653, 0.3404], ["O", 0.8337, 0.788, 0.8925], ["N", 0.6503, 0.6222, 0.3233], ["O", 0.7151, 0.48, 0.3926], ["Si", 0.2909, 0.6061, 0.6663], ["N", 0.8097, 0.9043, 0.5281], ["N", 0.9427, 0.6861, 0.3541], ["O", 0.9978, 0.7172, 0.5327], ["N", 0.4243, 0.0804, 0.6501], ["O", 0.4434, 0.4737, 0.3854], ["Si", 0.1786, 0.2583, 0.2861], ["Si", 0.1221, 0.1255, 0.8033], ["N", 0.1244, 0.3461, 0.3176], ["N", 0.1779, 0.3007, 0.7815], ["Si", 0.8511, 0.0798, 0.5113], ["N", 0.144, 0.9759, 0.3629], ["N", 0.468, 0.8987, 0.2948], ["O", 0.4035, 0.0612, 0.356], ["O", 0.1299, 0.2745, 0.6808], ["N", 0.8468, 0.9132, 0.7234], ["Si", 0.4133, 0.73, 0.5889], ["N", 0.2876, 0.5536, 0.604], ["H", 0.2418, 0.6502, 0.2023], ["H", 0.5852, 0.6027, 0.1904], ["H", 0.8017, 0.1965, 0.2464], ["H", 0.3247, 0.3153, 0.2166], ["H", 0.2569, 0.521, 0.8784], ["H", 0.4153, 0.783, 0.8355], ["H", 0.8698, 0.2867, 0.8911], ["H", 0.9999, 0.3268, 0.8506]]}, "definitions": "The barrier for holes is the channel's valence edge less the insulator's, and that for electrons is the insulator's conduction edge less the channel's. By our own rule, the glass's valence edge passes over one filled level for every 20 anions, which in oxides usually puts it 0.2 to 0.7 eV under the highest, and with nitrogen can put it further. Its conduction edge passes over up to as many empty levels that are spread over fewer than ten atoms.", "run_times": ["r²SCAN and HSE06 on the channel in our DFT code, 2 runs (3 to 12 atoms): 22 to 28 s each on 16 vCPUs (AMD EPYC, Intel Xeon).", "melt, quench and vibrations of the glass with PET-MAD, 6 runs (125 atoms): 1,807 to 3,124 s each on 4 vCPUs (AMD EPYC).", "r²SCAN relaxation of the glass in our DFT code, 5 runs (125 atoms): 89 to 434 s each on 16 vCPUs (AMD EPYC).", "levels of the glass in our DFT code, once with HSE06 and twice with dielectric-dependent PBE0, 5 runs (125 atoms): 281 to 481 s each on 16 vCPUs (AMD EPYC, Intel Xeon).", "r²SCAN relaxation of the glass in our DFT code, with no result: 279 s on 16 vCPUs (AMD EPYC).", "melt and quench of the film with PET-MAD, 16 runs (149 atoms): 1,593 to 3,053 s each on 4 vCPUs (AMD EPYC, Intel Xeon).", "relaxation of the sheet on the film with PET-MAD and D3, 16 runs (185 atoms): 352 to 789 s each on 4 vCPUs (AMD EPYC, Intel Xeon).", "r²SCAN+rVV10 relaxation of the stack in our DFT code, 16 runs (185 atoms): 47 to 224 s each on 16 vCPUs (AMD EPYC, Intel Xeon)."]}